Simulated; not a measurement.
{"formula": "TlUSeS2", "space_group": "Pmmn", "property": "effective masses", "method": {"name": "r²SCAN+rVV10 without spin–orbit coupling or phonons, as the bare bands' conductivity masses, averaged over each edge's carriers at 300 K", "program": "The DFT code and BoltzTraP2 26.3.1", "known_error": "We have no test on magnets or on f bands, whose masses depend strongly on the functional."}, "notes": ["A carrier's mass is the harmonic mean over directions.", "The distance to the next band is the least at one k-point, among the states within 0.1 eV of the edge.", "A density-of-states mass is that of one band with both spins which would hold as many carriers.", "The moments are held in their order, which a real crystal may have lost at 300 K. Another order, even of nearly the same energy, can halve or double a heavy mass.", "In reality an actinide's 5f bands are much changed by spin–orbit coupling and by correlation, which are left out, so the figures for any edge that is made of them are only a rough guide.", "Coordinates of k are in the reciprocal axes of the conventional cell.", "The remaining notes are on the crystal's structure and ground state.", "A partly filled 5f shell has several states in r²SCAN, and a calculation can end in one that is up to 0.1 eV per atom above the lowest, with another gap and another ranking of the magnetic orders.", "The ground state's moments on uranium are the spins alone, without the orbital moments that spin–orbit coupling brings. The real moments on uranium, and their order, may be quite different, or they may vanish.", "r²SCAN puts the filled 5f levels of uranium too high and the empty ones too low, so the real gap may be much wider than r²SCAN's.", "With spin–orbit coupling a gap in r²SCAN+rVV10 is usually too narrow, so it needn't be nearer the real one than the gap without.", "r²SCAN+rVV10 can choose the wrong magnetic order, or give one to a crystal that really has none."], "caution": "Some of these results are doubtful; see the notes after them.", "structure": {"origin_choice": 2, "cell": {"a": 4.192, "b": 6.592, "c": 9.479}, "sites": [["Tl", "2a", 0.25, 0.25, 0.1202], ["U", "2b", 0.25, 0.75, 0.395], ["Se", "2b", 0.25, 0.75, 0.1139], ["S", "4e", 0.25, 0.5027, 0.6338]], "relaxed_in": "r²SCAN+rVV10", "starting_structure": "a calculated one from the Alexandria database"}, "values": {"electron_mass_mₑ": 1.3, "electron_masses_by_direction_mₑ": {"along a": 0.71, "along c": 1.6, "along b": 4.3}, "electron_density_of_states_mass_mₑ": 2.4, "effective_density_of_conduction_states_at_300_K_per_cm3": 9.1e+19, "conduction_bottom_at": "near k = (0.45, 0.32, 0)", "distance_to_the_next_conduction_band_of_its_spin_eV": 0.0, "distance_to_the_conduction_bottom_of_the_other_spin_eV": 0.87, "hole_mass_mₑ": 0.85, "hole_masses_by_direction_mₑ": {"along b": 0.41, "along c": 1.5, "along a": 2.4}, "hole_density_of_states_mass_mₑ": 2.7, "effective_density_of_valence_states_at_300_K_per_cm3": 1.1e+20, "valence_top_at": "near k = (0.36, 0.5, 0)", "distance_to_the_next_valence_band_of_its_spin_eV": 0.0, "distance_to_the_valence_top_of_the_other_spin_eV": 0.01}, "ground_state": {"method": "r²SCAN+rVV10", "program": "dft", "energy_above_hull_meV_per_atom": 54, "magnetic_order": "ferromagnetic", "kind_of_order_is_decided_in_this_method": false}, "notes_on_the_results": {"notes": ["Spin–orbit coupling, which is left out, takes much of r²SCAN+rVV10's gap, so the real masses may be far from these, and even several times lighter.", "HSE06 puts the conduction bottom at zone-boundary point k = (0.5, 0.5, 0), so the electrons' masses may differ from these.", "HSE06 puts the valence top at zone-boundary point k = (0.5, 0.5, 0), so the holes' masses may differ from these.", "The gap of these bands, 0.10 eV, is well under HSE06's, 0.53, so their edges may be other states than the real ones, or have other shapes.", "A check of the slopes at some points suggests that the interpolation makes the electrons about 9% too light.", "The remaining notes are on the crystal's structure and ground state.", "The crystal's relaxation moved far from the starting structure.", "The crystal's relaxation began in space group P2_1/m with 10 atoms in the primitive cell, and ended within 0.03 Å of the higher symmetry of space group Pmmn.", "The crystal's strongest bonds, judged by their lengths, formed layers before its relaxation, and now form a three-dimensional network.", "The magnetic order is undecided, since the lowest states are too close to rank with confidence."]}, "run_times": {"this_property": ["r²SCAN+rVV10 single point with band energies, 7 runs (10 atoms, 144 k-points, spin-polarised): from 28 s (bands at 2 k-points) to 68 s (bands at 249 k-points) on 16 vCPUs (Intel Xeon), summing to 5.0 min.", "BoltzTraP2, band interpolation and Boltzmann transport (10 atoms, 12 bands, 631 irreducible k-points): 34 s on 4 vCPUs (AMD EPYC).", "Together these used 83 vCPU-minutes."]}}